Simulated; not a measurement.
{"formula": "Y3Ru2Rh", "space_group": "Cmmm", "property": "electric field gradients and quadrupole couplings", "method": {"name": "r²SCAN", "program": "dft", "known_error": "In our tests on 74 crystals, 83 quadrupole couplings of various elements lay typically 10% from the measured ones, and within 25% four times in five, though small ones can be far off."}, "caution": "Some of these results are doubtful; see the notes after them.", "values": {"sites": null}, "structure": {"cell": {"a": 4.809, "b": 14.414, "c": 6.793}, "sites": [["Y", "4k", 0, 0, 0.2481], ["Y", "8n", 0, 0.3341, 0.2473], ["Ru", "2b", 0.5, 0, 0], ["Ru", "2c", 0.5, 0, 0.5], ["Ru", "4i", 0, 0.1673, 0], ["Rh", "4j", 0, 0.1666, 0.5]], "relaxed_in": "r²SCAN", "starting_structure": "a guess, made by putting other elements into another crystal's structure, and relaxing or resizing it with learned potentials"}, "ground_state": {"method": "r²SCAN", "program": "dft", "energy_above_hull_meV_per_atom": 13, "magnetic_order": "none"}, "notes_on_the_results": {"notes": ["The gradients are for atoms at rest. Vzz is the tensor's principal value of largest size, in 10²¹ V/m², and η its asymmetry. C_Q is the size of eQVzz/h, for ¹⁰¹Ru, which has spin 5/2 and Q = +460 mb (Stone, IAEA, INDC(NDS)-0833, 2021). A site's number counts its element's sites in the structure's order. None is given as a value, since a gradient at Ru didn't settle.", "The gradient at Ru1 didn't settle, since its Vzz of about +0.37 changes by 0.26 on a coarser mesh of k-points.", "At Ru2, Vzz = −2.07 along c and η = 0.12, so ¹⁰¹Ru has C_Q = 23.0 MHz and its highest NQR line at 6.88 MHz. A coarser mesh of k-points changes it by 7%.", "At Ru3, Vzz = +2.04 along c and η = 0.04, so ¹⁰¹Ru has C_Q = 22.6 MHz and its highest NQR line at 6.79 MHz.", "By Löwdin's projections, Ru2's d orbitals hold 7.60 electrons, and dxy + dx²−y² − (dxz + dyz)/2 − dz² is +0.01, with z along the axis of Vzz; Ru3's d orbitals hold 7.58 electrons, and dxy + dx²−y² − (dxz + dyz)/2 − dz² is −0.01, with z along the axis of Vzz. These counts move charge from anions to cations, so they compare only between sites with like neighbours, and to about 0.03 electron. A positive imbalance makes Vzz more positive, but uneven p orbitals, which aren't counted, often outweigh it.", "Vzz at other sites: Y1 +0.06 (with η = 1.00, so of unsure sign), Y2 +0.12, Rh −0.74. Vzz at Y is unsure, since it changes much with the k-points.", "At another element's site that isn't called unsure, a coarser mesh of k-points may change the gradient by up to a quarter, or by 0.04 × 10²¹ V/m² where it is small."]}, "run_times": {"this_property": ["r²SCAN single point with electric field gradients, 2 runs (12 atoms): 13 s (900 k-points) and 15 s (420 k-points) on 16 vCPUs.", "r²SCAN single point (12 atoms, 420 k-points): 26 s on 16 vCPUs (Intel Xeon).", "Together these used 14 vCPU-minutes."]}}